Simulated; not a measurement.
{"formula": "C12H15N3S", "space_group": "P-1", "property": "band gap", "method": {"name": "HSE06, without phonons or spin–orbit coupling, but for the values that name the coupling", "program": "dft", "known_error": ""}, "notes": ["Coordinates of k are in the reciprocal axes of the conventional cell."], "structure": {"cell": {"a": 7.176, "b": 7.394, "c": 11.423, "alpha": 93.29, "beta": 105.34, "gamma": 102.77}, "sites": [["C", "2i", 0.0155, 0.272, 0.4683], ["C", "2i", 0.0639, 0.2215, 0.5858], ["C", "2i", 0.0829, 0.8254, 0.3547], ["C", "2i", 0.1312, 0.2527, 0.0164], ["C", "2i", 0.1802, 0.7253, 0.5897], ["C", "2i", 0.1824, 0.225, 0.1526], ["C", "2i", 0.2353, 0.4525, 0.0136], ["C", "2i", 0.2405, 0.4223, 0.2226], ["C", "2i", 0.279, 0.8238, 0.4134], ["C", "2i", 0.3106, 0.7835, 0.8127], ["C", "2i", 0.3278, 0.7736, 0.5311], ["C", "2i", 0.3285, 0.5524, 0.141], ["H", "2i", 0.0297, 0.7668, 0.0231], ["H", "2i", 0.0436, 0.8642, 0.2629], ["H", "2i", 0.0574, 0.1348, 0.175], ["H", "2i", 0.1281, 0.3084, 0.4208], ["H", "2i", 0.1087, 0.4622, 0.2347], ["H", "2i", 0.1691, 0.5311, 0.7174], ["H", "2i", 0.1782, 0.1559, 0.9608], ["H", "2i", 0.215, 0.2137, 0.6305], ["H", "2i", 0.3, 0.6911, 0.1501], ["H", "2i", 0.3069, 0.1586, 0.1755], ["H", "2i", 0.3448, 0.4342, 0.3133], ["H", "2i", 0.3941, 0.8624, 0.3676], ["H", "2i", 0.3973, 0.791, 0.9979], ["H", "2i", 0.4801, 0.773, 0.5783], ["H", "2i", 0.491, 0.5746, 0.1626], ["N", "2i", 0.2267, 0.6665, 0.7083], ["N", "2i", 0.2351, 0.5182, 0.9122], ["N", "2i", 0.3257, 0.7042, 0.9176], ["S", "2i", 0.3935, 0.0162, 0.8165]], "relaxed_in": "r²SCAN+rVV10", "starting_structure": "a measured one from the Crystallography Open Database"}, "values": {"band_gap_eV": 3.83, "gap_type": "indirect", "valence_top_at": "zone-boundary point k = (−0.5, 0.5, 0.5)", "conduction_bottom_at": "zone-boundary point k = (0, 0.5, 0)", "least_direct_gap_eV": 3.87, "least_direct_gap_at": "zone-boundary point k = (0, 0.5, 0)", "band_gap_with_spin_orbit_eV": 3.83}, "ground_state": {"method": "r²SCAN+rVV10", "program": "dft", "energy_above_hull_meV_per_atom": 185, "band_gap_eV": 2.96, "magnetic_order": "none"}, "notes_on_the_results": {"notes": ["Spin–orbit coupling doesn't change the gap in r²SCAN on this structure, and so is taken not to change HSE06's."]}, "run_times": {"this_property": ["HSE06 single point with band energies (62 atoms, 18 k-points, bands at 6 k-points): 23 s on 32 vCPUs (AMD EPYC).", "r²SCAN single point, 2 runs (62 atoms): 10 s (18 k-points) and 15 s (80 k-points) on 16 vCPUs.", "r²SCAN single point with band energies, 2 runs (62 atoms, 18 k-points): 10 s (bands at 29 k-points) and 17 s (bands at 107 k-points) on 16 vCPUs (AMD EPYC).", "r²SCAN+SOC single point with band energies (62 atoms, 18 k-points, with a search for the band edges over many further k-points): 20 s on 16 vCPUs (AMD EPYC).", "Together these used 31 vCPU-minutes.", "Of these, the runs added for a study of the band edges with spin–orbit coupling (methods run: r²SCAN, r²SCAN+SOC) used 19 vCPU-minutes.", "A calculation may also rest on runs that weren't added for it."]}}